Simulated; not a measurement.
{"formula": "ZrNb3S6", "space_group": "P6_322", "property": "magnetic ground state among collinear orders", "method": {"name": "r²SCAN", "program": "dft", "known_error": "On metals with no moment on V to Ni or in an f shell in our tests, it told rightly whether a magnet has a net moment or is an antiferromagnet in 4 of 7, gave moments to 7 of 18 that have no magnetic order, and made weak magnets' moments several times too large. Its competing phases and elements may have used any of our builds. Put on one zero, their energies agreed within 0.13 meV per atom in nine of ten, but about one magnetic run in fifty ended in another state."}, "notes": ["The moments are spins alone, and a site's is that within a sphere whose radius is about 0.4 of its atom's shortest bond.", "A label such as Nb1 counts that element's sites, in the structure's order.", "The polarisation is averaged over about 0.1 eV.", "r²SCAN can give a metal moments that are too large, or that the real one lacks, and can choose the wrong order."], "caution": "Some of these results are doubtful; see the notes after them.", "values": {"magnetic_order": "ferromagnetic", "kind_of_order_is_decided_in_this_method": false, "net_moment_μB_per_formula_unit": 1.0, "magnetisation_T": 0.061, "site_moments_μB": {"Zr": 0.44, "Nb1": 0.08}, "spin_polarisation_at_fermi_level_percent": 98, "whole_band_gap_of_the_insulating_spin_eV": 0.39, "list_of_orders_from_another_structure_or_filling": [{"order": "parallel spins", "energy_meV_per_magnetic_atom": 0}, {"order": "spins opposed in none of the Zr–Zr pairs at 5.81 Å and half at 7.37 Å", "energy_meV_per_magnetic_atom": 3.5}, {"order": "spins opposed in 2/3 of the Zr–Zr pairs at 5.81 Å and 1/3 at 7.37 Å", "energy_meV_per_magnetic_atom": 5.6}, {"order": "spins opposed in 2/3 of the Zr–Zr pairs at 5.81 Å and 2/3 at 7.37 Å", "energy_meV_per_magnetic_atom": 6.6}]}, "structure": {"cell": {"a": 5.808, "c": 13.135}, "sites": [["Zr", "2c", "1/3", "2/3", 0.25], ["Nb", "2a", 0, 0, 0], ["Nb", "4f", "1/3", "2/3", 0.5012], ["S", "12i", 0.0007, 0.3323, 0.88]], "relaxed_in": "r²SCAN", "starting_structure": "a calculated one from the Open Quantum Materials Database"}, "ground_state": {"method": "r²SCAN", "program": "dft", "energy_above_hull_meV_per_atom": 7}, "notes_on_the_results": {"notes": ["By their coarse meshes of k-points, the list's energies can be several meV off.", "The runs in the list of orders had another structure, spin state or filling of the orbitals than the ground state, so their energies don't measure the coupling of its spins.", "The magnetic order is undecided, since the lowest states are too close to rank with confidence. One of them has opposed spins and no net moment, and the values are for another.", "This is the lowest state found from 14 collinear starts. The list's distances and energies, per Zr, are from rougher runs with fewer k-points, on one structure close to the final one. With the two compared states relaxed and with the full k-points, the best other state lies 3.0 meV per Zr higher. The list leaves out further states, from +8.1 up.", "Parallel spins gain 29 meV per Zr on leaving the crystal's symmetry, under which the electrons share a degenerate level's orbitals equally. That comes from filling some of those orbitals rather than others, together with the distortion, and mostly from the filling if the atoms hardly move.", "It is a half-metal, with its gap in the minority spin.", "The ground state's bands, in r²SCAN, touch or overlap only slightly, and that functional can close a real gap."]}}